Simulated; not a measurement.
{"material": "amorphous SiO₂/largely crystalline HfO₂ with an oxide layer of 75% Be and 25% Ta", "family": "dipole layers between amorphous silica and largely crystalline hafnia", "design": {"dopant": "Be", "codopant": "Ta", "share": 25}, "added_cations_1e14_per_cm2": {"Be": 5.44, "Ta": 1.81}, "method": "Learned potentials made this structure. NEP89 quenched the two films, and PET-MAD relaxed them, and then, with every mass set to 25 u, melted the middle of the stack at 5000 K, held it at 3200 K for 4.5 ps, cooled it to 1400 K in 9 ps and then to 100 K, and relaxed it. r²SCAN at 500 eV (PAW, Γ point, dipole correction) then relaxed it for up to 12 steps, towards 0.12 eV/Å. Atoms tagged 0 stayed where the potentials put them, and those tagged 2 moved as one body. The undoped stacks' and crystalline oxides' values were calculated beforehand in the DFT code, with the same PAW files. A threshold shift is the vacuum step of a blank, which is the same stack with a layer of HfO₂, less this stack's.", "check_against_measurements": "This method missed its check: for six elements, differences between mean shifts were 0.32 V off, where 0.25 was allowed and predicting no change gives 0.44. That supports a large change's direction, and not its size. The other quantities are unchecked. No measured shift was compared for Be.", "limits": "There is no silicon channel, gate metal or fixed charge, and the layer was put at the interface by hand. The potentials have no explicit long-range electrostatics. PET-MAD's energies favour large dipoles more than r²SCAN's do, so it probably exaggerates differences between layers. The slab's free faces can set its gap. The melt's height is fixed by an assumed volume for each oxide, which the added thickness mostly repeats.", "note": "This is one small glass. Its step scatters from glass to glass by 0.6 to 1.2 V, depending on the layer, so only the mean of many is a prediction. A state's shares are as the DFT code divides it among the atoms, and another division would give other shares.", "zero_of_the_shifts": "The blank only adds HfO₂ to HfO₂, which should shift nothing, yet its vacuum step lies 0.26 ± 0.05 V from that of the stack with no layer, for an unknown cause. So the zero of these shifts is unsure by about that much, and those from the blank were mostly more negative than the measured ones.", "threshold_shift_of_all_cells_V": {"mean": 0.172, "standard_error": 0.075, "cells": 128, "mean_from_the_stack_with_no_layer": 0.437}, "r2SCAN": {"vacuum_step_hafnia_less_silica_eV": -0.645, "slab_gap_eV": 4.152, "highest_filled_state_shares": {"O": 0.94, "Si": 0.0, "Hf": 0.05, "Be": 0.0, "Ta": 0.0}, "lowest_empty_state_shares": {"O": 0.43, "Si": 0.01, "Hf": 0.48, "Be": 0.01, "Ta": 0.07}, "threshold_shift_V": -0.151, "largest_force_left_eV_per_angstrom": 0.056, "dopants": {"Be": {"effective_coordination_number": 3.46, "oxygen_bond_angstrom": 1.599, "share_of_its_oxygens_on_Si": 0.41, "share_of_its_oxygens_on_Hf": 0.59}, "Ta": {"effective_coordination_number": 4.92, "oxygen_bond_angstrom": 1.93, "share_of_its_oxygens_on_Si": 0.3, "share_of_its_oxygens_on_Hf": 0.6}}, "Si_O_Si_bridges": 43, "oxygens_on_one_Si": 10, "O_O_bonds": 0}, "structure_from_the_learned_potentials": {"cell_angstrom": [10.5, 10.5, 28.0], "elements": "O Si O O Si O O O Si O O O Si Si O O Si O O Si Si Si O O O O O O O Si Si O O Si O Si Si O Si O O O O O O O Si O O Si O Si O Si O Si O O O Si O O O Si O O Si Si O O O O O O Hf O O Hf O Hf O Hf O O Hf O O O O O O Hf O O Hf Hf O O Hf O Hf O O O O O O Hf Hf Hf O Hf O Hf Hf O Hf O O O O Hf O O O Hf Hf O O Hf O O O Hf O O Hf O O O Hf O O O Be O Be O O Ta O O O Be Ta Be O Be O O O O Be", "tags": "1110100111100111100000000110110111001101000010001111101001101001000010112221222212112121221121211111221121111122211211221122122112221211122212211111111111111111111", "positions_angstrom": [[10.246, 8.046, 12.209], [10.115, 0.707, 13.901], [5.965, 6.183, 9.131], [5.727, 4.44, 7.288], [3.31, 6.33, 13.478], [9.86, 3.636, 5.889], [4.069, 10.345, 7.627], [8.081, 7.84, 10.607], [0.601, 10.354, 11.033], [6.936, 3.901, 9.695], [8.348, 6.966, 13.334], [3.89, 1.062, 5.285], [5.192, 7.603, 6.073], [5.467, 1.27, 11.081], [0.816, 4.538, 9.786], [3.227, 5.731, 9.132], [1.589, 5.879, 9.205], [2.062, 2.992, 5.638], [9.553, 6.292, 6.047], [6.739, 4.906, 8.446], [4.602, 10.347, 6.082], [10.162, 10.208, 6.515], [0.714, 2.523, 7.825], [4.682, 3.587, 5.201], [3.867, 2.398, 7.543], [7.863, 9.448, 12.573], [2.024, 9.497, 11.018], [0.279, 1.008, 5.717], [8.838, 2.121, 9.206], [8.693, 8.759, 9.389], [3.622, 2.554, 5.924], [1.219, 7.012, 10.295], [4.45, 2.07, 12.048], [8.581, 8.092, 12.163], [6.201, 0.14, 6.25], [4.479, 6.776, 8.916], [0.915, 7.019, 11.879], [0.646, 1.275, 10.195], [4.22, 1.172, 8.569], [3.211, 0.564, 9.671], [7.399, 4.626, 5.313], [4.439, 8.884, 5.375], [8.222, 4.952, 7.76], [5.248, 6.187, 5.278], [5.507, 1.569, 9.455], [1.017, 6.368, 7.754], [5.783, 4.693, 5.696], [9.318, 7.638, 8.382], [0.44, 5.453, 12.257], [0.213, 4.092, 11.248], [4.816, 6.873, 13.672], [3.576, 9.627, 10.437], [0.449, 0.229, 12.6], [8.778, 4.847, 6.213], [2.999, 6.157, 15.075], [7.301, 9.563, 6.752], [8.658, 9.953, 5.974], [1.116, 3.148, 12.162], [2.26, 7.297, 12.731], [10.303, 7.266, 7.138], [7.012, 1.945, 11.406], [10.142, 0.188, 8.069], [4.367, 7.405, 7.443], [7.979, 2.868, 10.362], [7.586, 9.566, 8.355], [0.325, 8.695, 6.484], [10.347, 1.604, 8.836], [0.586, 2.57, 6.209], [9.12, 3.694, 11.21], [6.732, 8.081, 6.35], [9.808, 9.632, 10.26], [4.078, 8.152, 9.852], [8.766, 9.45, 20.785], [5.266, 6.728, 20.984], [1.767, 8.202, 22.37], [8.829, 10.34, 17.131], [3.508, 1.806, 22.794], [0.013, 0.365, 21.264], [5.259, 4.198, 20.787], [0.013, 5.614, 21.271], [3.803, 2.959, 18.308], [5.268, 8.201, 22.374], [3.622, 8.124, 18.952], [4.95, 10.198, 11.237], [7.014, 0.364, 21.271], [6.919, 8.148, 18.596], [7.012, 1.803, 22.799], [6.724, 3.072, 18.285], [0.016, 9.497, 22.737], [1.764, 6.727, 20.982], [10.345, 7.958, 18.934], [8.583, 4.252, 18.587], [1.763, 1.478, 20.978], [8.914, 1.646, 13.397], [8.76, 2.95, 22.375], [1.86, 9.016, 18.641], [7.113, 9.537, 15.267], [9.067, 7.842, 16.426], [5.241, 4.466, 18.637], [1.705, 3.89, 14.642], [1.761, 2.949, 22.371], [7.019, 9.497, 22.747], [4.89, 5.323, 16.885], [4.963, 8.406, 16.463], [3.516, 7.057, 22.794], [5.596, 3.628, 14.008], [7.081, 0.17, 19.145], [3.453, 1.273, 17.285], [7.495, 2.891, 13.978], [3.843, 3.062, 13.629], [0.013, 1.802, 22.795], [3.514, 5.614, 21.269], [8.765, 6.728, 20.983], [0.115, 1.006, 17.301], [1.973, 4.112, 18.611], [8.763, 1.48, 20.982], [8.641, 9.026, 18.754], [7.218, 1.952, 15.609], [3.518, 9.5, 22.745], [0.017, 7.055, 22.798], [0.022, 5.102, 19.069], [7.312, 1.38, 17.474], [5.271, 9.448, 20.789], [5.264, 1.476, 20.985], [6.999, 5.402, 19.186], [8.767, 8.201, 22.372], [7.013, 5.613, 21.272], [8.543, 4.434, 14.426], [3.458, 5.327, 19.208], [3.513, 0.364, 21.268], [7.004, 4.246, 22.748], [1.77, 9.449, 20.784], [1.902, 10.462, 17.135], [5.26, 2.952, 22.373], [3.595, 0.207, 19.074], [0.099, 0.116, 19.096], [5.202, 9.186, 18.694], [8.755, 4.2, 20.79], [7.018, 7.054, 22.799], [1.761, 4.198, 20.788], [0.128, 6.635, 17.362], [0.006, 4.246, 22.744], [3.509, 4.249, 22.745], [8.878, 5.314, 16.981], [1.489, 4.285, 13.139], [9.175, 2.378, 17.881], [8.659, 9.285, 15.888], [6.829, 6.478, 15.485], [9.411, 9.91, 14.607], [5.03, 6.699, 15.65], [5.375, 0.287, 17.033], [1.632, 7.827, 17.128], [0.462, 1.418, 15.137], [1.651, 5.312, 15.484], [8.743, 6.196, 15.047], [1.657, 2.512, 15.415], [1.588, 5.159, 17.043], [5.82, 9.628, 15.996], [3.107, 4.841, 12.81], [3.249, 1.949, 15.273], [1.532, 2.5, 17.265], [0.17, 6.144, 15.198], [7.918, 9.814, 14.003]]}, "structure_after_r2SCAN": {"cell_angstrom": [10.5, 10.5, 28.0], "elements": "O Si O O Si O O O Si O O O Si Si O O Si O O Si Si Si O O O O O O O Si Si O O Si O Si Si O Si O O O O O O O Si O O Si O Si O Si O Si O O O Si O O O Si O O Si Si O O O O O O Hf O O Hf O Hf O Hf O O Hf O O O O O O Hf O O Hf Hf O O Hf O Hf O O O O O O Hf Hf Hf O Hf O Hf Hf O Hf O O O O Hf O O O Hf Hf O O Hf O O O Hf O O Hf O O O Hf O O O Be O Be O O Ta O O O Be Ta Be O Be O O O O Be", "tags": "1110100111100111100000000110110111001101000010001111101001101001000010112221222212112121221121211111221121111122211211221122122112221211122212211111111111111111111", "positions_angstrom": [[10.236, 8.06, 12.182], [10.132, 0.735, 13.847], [5.968, 6.185, 9.124], [5.727, 4.44, 7.288], [3.331, 6.352, 13.406], [9.86, 3.636, 5.889], [4.069, 10.345, 7.627], [8.072, 7.837, 10.578], [0.611, 10.349, 11.007], [6.931, 3.897, 9.69], [8.327, 6.97, 13.274], [3.89, 1.062, 5.285], [5.192, 7.603, 6.073], [5.468, 1.266, 11.065], [0.816, 4.545, 9.769], [3.227, 5.731, 9.128], [1.591, 5.886, 9.201], [2.062, 2.992, 5.638], [9.553, 6.292, 6.047], [6.739, 4.906, 8.446], [4.602, 10.347, 6.082], [10.162, 10.208, 6.515], [0.714, 2.523, 7.825], [4.682, 3.587, 5.201], [3.867, 2.398, 7.543], [7.854, 9.473, 12.513], [2.029, 9.486, 10.986], [0.279, 1.008, 5.717], [8.837, 2.114, 9.202], [8.694, 8.763, 9.38], [3.622, 2.554, 5.924], [1.209, 7.023, 10.276], [4.447, 2.071, 12.01], [8.566, 8.105, 12.13], [6.201, 0.14, 6.25], [4.479, 6.776, 8.916], [0.908, 7.038, 11.861], [0.656, 1.275, 10.182], [4.22, 1.172, 8.569], [3.215, 0.57, 9.672], [7.399, 4.626, 5.313], [4.439, 8.884, 5.375], [8.222, 4.952, 7.76], [5.248, 6.187, 5.278], [5.524, 1.547, 9.437], [1.017, 6.368, 7.754], [5.783, 4.693, 5.696], [9.318, 7.638, 8.382], [0.443, 5.469, 12.234], [0.213, 4.11, 11.233], [4.836, 6.894, 13.583], [3.583, 9.625, 10.43], [0.483, 0.236, 12.568], [8.778, 4.847, 6.213], [3.013, 6.17, 14.994], [7.301, 9.563, 6.752], [8.658, 9.953, 5.974], [1.122, 3.165, 12.133], [2.26, 7.325, 12.693], [10.303, 7.266, 7.138], [7.013, 1.954, 11.397], [10.142, 0.188, 8.069], [4.367, 7.405, 7.443], [7.983, 2.874, 10.354], [7.586, 9.566, 8.355], [0.325, 8.695, 6.484], [10.347, 1.604, 8.836], [0.586, 2.57, 6.209], [9.117, 3.72, 11.185], [6.732, 8.081, 6.35], [9.811, 9.632, 10.246], [4.083, 8.152, 9.848], [8.778, 9.458, 20.689], [5.278, 6.735, 20.888], [1.779, 8.21, 22.274], [8.858, 10.358, 17.03], [3.52, 1.814, 22.698], [0.025, 0.373, 21.168], [5.272, 4.206, 20.692], [0.025, 5.622, 21.175], [3.809, 2.976, 18.228], [5.28, 8.209, 22.279], [3.624, 8.148, 18.841], [4.954, 10.192, 11.231], [7.026, 0.371, 21.175], [6.939, 8.175, 18.515], [7.024, 1.811, 22.703], [6.736, 3.091, 18.154], [0.028, 9.505, 22.641], [1.776, 6.735, 20.886], [10.359, 7.982, 18.854], [8.594, 4.265, 18.498], [1.775, 1.486, 20.882], [8.933, 1.667, 13.328], [8.772, 2.958, 22.279], [1.866, 9.046, 18.545], [7.13, 9.56, 15.198], [9.082, 7.855, 16.325], [5.255, 4.474, 18.542], [1.74, 3.911, 14.591], [1.773, 2.957, 22.276], [7.032, 9.505, 22.652], [4.892, 5.329, 16.79], [4.983, 8.417, 16.373], [3.528, 7.065, 22.698], [5.57, 3.655, 13.951], [7.097, 0.195, 19.039], [3.475, 1.294, 17.206], [7.474, 2.902, 13.865], [3.82, 3.084, 13.58], [0.025, 1.81, 22.699], [3.526, 5.622, 21.173], [8.777, 6.736, 20.887], [0.124, 1.046, 17.217], [1.994, 4.148, 18.525], [8.775, 1.488, 20.886], [8.656, 9.058, 18.668], [7.219, 1.957, 15.488], [3.53, 9.507, 22.65], [0.03, 7.063, 22.702], [0.029, 5.122, 18.981], [7.327, 1.396, 17.367], [5.284, 9.456, 20.693], [5.276, 1.484, 20.889], [7.011, 5.407, 19.087], [8.779, 8.209, 22.276], [7.025, 5.621, 21.176], [8.52, 4.432, 14.344], [3.475, 5.346, 19.112], [3.525, 0.372, 21.172], [7.016, 4.253, 22.653], [1.782, 9.456, 20.689], [1.917, 10.507, 17.062], [5.272, 2.959, 22.278], [3.621, 0.223, 18.985], [0.104, 0.144, 19.004], [5.211, 9.2, 18.604], [8.767, 4.208, 20.695], [7.03, 7.061, 22.704], [1.773, 4.206, 20.692], [0.14, 6.668, 17.284], [0.018, 4.253, 22.649], [3.521, 4.256, 22.65], [8.896, 5.324, 16.892], [1.505, 4.31, 13.097], [9.18, 2.396, 17.792], [8.673, 9.298, 15.809], [6.849, 6.482, 15.42], [9.428, 9.93, 14.532], [5.052, 6.712, 15.566], [5.386, 0.312, 16.927], [1.611, 7.888, 17.01], [0.479, 1.448, 15.069], [1.659, 5.347, 15.414], [8.755, 6.189, 14.981], [1.675, 2.536, 15.377], [1.612, 5.209, 16.971], [5.827, 9.64, 15.913], [3.111, 4.868, 12.729], [3.261, 1.96, 15.207], [1.542, 2.54, 17.172], [0.186, 6.135, 15.112], [7.933, 9.851, 13.94]]}, "run_times": ["melt and quench of 2 cells with the learned potential PET-MAD, 64 runs (163 atoms): 3,108 to 7,064 s each on 4 vCPUs (AMD EPYC).", "r²SCAN relaxation, 128 runs (163 atoms): 104 to 1,560 s each on 16 vCPUs (AMD EPYC, Intel Xeon).", "HSE06 single point, 4 runs (163 atoms): 369 to 661 s each on 16 vCPUs (AMD EPYC, Intel Xeon)."]}